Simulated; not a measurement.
{"formula": "AgTaO3", "space_group": "R3c", "property": "relaxed structure and ground state", "method": {"name": "RPBE", "program": "dft", "in_general": "The crystal is relaxed with density functional theory in a plane-wave PAW code, using RPBE, a GGA functional, with spin. DFT starts from a learned potential's guess (PET-MAD or PET-OMat) where that lies near the starting structure, and from the starting structure too where the guess goes far. A few collinear magnetic orders are tried wherever a moment survives, and the relaxation keeps the starting symmetry unless such an order lowers it. All this is at 0 K, for perfectly ordered crystals, without zero-point energy, spin–orbit coupling, a Hubbard U or long-range dispersion forces."}, "values": {"volume_Å3_per_atom": 12.9, "density_g_per_cm3": 8.67, "formation_energy_eV_per_atom": -1.845, "band_gap_eV": 2.24, "least_direct_gap_eV": 2.36, "magnetic_order": "none"}, "structure": {"cell": {"a": 5.642, "c": 14.04}, "sites": [["Ag", "6a", 0, 0, 0], ["Ta", "6a", 0, 0, 0.2536], ["O", "18b", -0.0002, 0.453, 0.4938]], "relaxed_in": "RPBE", "starting_structure": "a measured one from the Crystallography Open Database", "before_relaxation": {"space_group": "R3c", "cell": {"a": 5.528, "c": 13.716}, "sites": [["Ag", "6a", 0, 0, 0], ["Ta", "6a", 0, 0, 0.2492], ["O", "18b", 0.0097, 0.4499, 0.4982]]}}, "measured": ["Measured at an unlisted temperature: a = 5.528 Å and c = 13.716 Å (Zeitschrift für Kristallographie 177, 53, 1986; COD 8103400). The relaxed volume is 6.6% larger. In the measured cell, the relaxed fractional coordinates put every atom within 0.09 Å of its measured place."], "notes_on_the_results": {"notes": ["Relaxed AgTaO₃: space group R3c, 10 atoms in the primitive cell, 12.90 Å³ per atom, 8.67 g/cm³", "Neighbours: Ag has 9 O (3 at 2.56, 3 at 2.79 and 3 at 2.94 Å) [3 more O at 3.09 Å]. Ta has 6 O (3 at 1.95 and 3 at 2.10 Å) [TaO₆ octahedron, angles 85 to 94°]. O has 2 Ta at 1.95 and 2.10 Å (164° apart) and 3 Ag (1 at 2.56, 1 at 2.79 and 1 at 2.94 Å). The shortest Ag–Ta distance is 3.44 Å.", "Formation energy: −1.845 eV per atom, from fcc Ag (space group Fm-3m), bcc Ta (space group Im-3m) and O₂ molecules.", "Magnetism: no moments survive from a start with parallel spins.", "Band gap (RPBE): 2.24 eV, indirect, from a point near k = (0.44, 0, 0.85) to Γ. The least direct gap is 2.36 eV, at Γ. Here k is in the reciprocal axes of the conventional cell."]}, "run_times": {"this_calculation": ["RPBE single point (10 atoms, 4×4×4 k-mesh, spin-polarised): 5 s on 4 vCPUs (AMD EPYC).", "RPBE relaxation, 2 runs (10 atoms): 8 s (4×4×4 k-mesh, 9 steps) and 8 s (7×7×7 k-mesh, 2 steps) on 4 vCPUs (AMD EPYC).", "RPBE single point with band energies, 3 runs (10 atoms, 4×4×4 k-mesh): from 4 s (bands at 12 k-points) to 7 s (bands at 61 k-points) on 4 vCPUs (AMD EPYC), summing to 16 s.", "Together these used 2.5 vCPU-minutes."]}}